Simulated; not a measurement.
{"formula": "La5Fe3In2", "space_group": "I2_13", "property": "relaxed structure and formation energy", "method": {"name": "r²SCAN", "program": "dft", "known_error": "On magnetic metals in our tests, it missed measured formation enthalpies by 0.08 eV per atom and volumes by 2% on average. Its competing phases and elements may have used any of our builds. Put on one zero, their energies agreed within 0.13 meV per atom in nine of ten, but about one magnetic run in fifty ended in another state."}, "notes": ["A learned potential took the relaxation's first steps, and DFT finished it. No distortion of lower symmetry was looked for, except any that an order of spins or orbitals brings, so the crystal may be unstable against one.", "The hull is built from a list of measured and predicted phases of these elements, in the same method. Most of those were relaxed by a learned potential and then loosely by DFT, which in a few left the potential's cell as it was.", "In our tests the cohesive energies of 22 transition metals missed by 0.4 eV per atom on average, and a compound carries its elements' errors in proportion.", "The states at the Fermi level are averaged over about 0.1 eV.", "A label such as La1 counts that element's sites, in the structure's order.", "The formation energy is relative to double hcp La, ferromagnetic bcc Fe and tetragonal In.", "Our list of phases has no other structure of this formula, so none was compared.", "r²SCAN puts the magnetic metals Cr, Fe and Co too low in energy beside many of their compounds, so one that has been made can seem unstable, most of all where that element is among its competing phases. In our tests, the formation energies of CoSb, Co₂P, Zr₂Co, HfCo₂, FeGe, FeSi and Cr₃Si lay about 0.1 to 0.2 eV per atom above measured ones, but those of Pt's alloys with Cr or Fe (CrPt₃, FePt, FePt₃ and Fe₃Pt) lay about as far below.", "r²SCAN can give a metal moments that are too large, or that the real one lacks, and can choose the wrong order."], "caution": "Some of these results are doubtful; see the notes after them.", "values": {"formation_energy_eV_per_atom": -0.021, "energy_above_hull_meV_per_atom": 284, "cohesive_energy_eV_per_atom": 3.87, "band_gap_eV": 0.0, "states_at_fermi_level_per_eV_per_atom": 0.82, "unenhanced_sommerfeld_coefficient_mJ_per_K2_per_mol_of_atoms": 1.93, "density_g_per_cm3": 6.76, "volume_Å3_per_atom": 26.83, "magnetic_order": "antiferromagnetic", "kind_of_order_is_decided_in_this_method": true, "net_moment_μB_per_formula_unit": 0.0, "dimensions_of_bonding": 3, "is_polar": false, "nearest_neighbours_Å": {"Fe–In": 2.74, "La–Fe": 2.91}, "neighbours": {"La1": "3 Fe at 3.00 Å, 1 In at 3.42 Å and 9 La (3 at 3.68, 3 at 3.77 and 3 at 3.90 Å)", "La2": "4 Fe (2 at 2.91 and 2 at 3.46 Å, the nearest two 154° apart), 4 In (2 at 3.38 and 2 at 3.49 Å) and 4 La (2 at 3.77 and 2 at 3.90 Å)", "Fe": "2 In at 2.74 Å and 6 La (2 at 2.91, 2 at 3.00 and 2 at 3.46 Å)", "In": "3 Fe at 2.74 Å and 7 La (3 at 3.38, 1 at 3.42 and 3 at 3.49 Å)"}, "lowest_mixture_of_other_formulas": [{"formula": "La3In", "space_group": "P6_3/mmc", "share_of_atoms": 0.5, "formation_energy_eV_per_atom": -0.392, "structure_is_by_analogy": true}, {"formula": "Fe", "share_of_atoms": 0.3}, {"formula": "La5In3", "space_group": "I4/mcm", "share_of_atoms": 0.2, "formation_energy_eV_per_atom": -0.547, "structure_is_by_analogy": true}], "energy_above_that_mixture_meV_per_atom": 284}, "structure": {"cell": {"a": 10.239}, "sites": [["La", "8a", 0.1016, 0.1016, 0.1016], ["La", "12b", 0.437, 0, 0.25], ["Fe", "12b", 0.8706, 0, 0.25], ["In", "8a", 0.2946, 0.2946, 0.2946]], "relaxed_in": "r²SCAN", "before_relaxation": {"source": "a guess, made by putting other elements into a known structure and scaling its cell", "space_group": "I2_13", "cell": {"a": 10.118}, "sites": [["La", "8a", 0.1056, 0.1056, 0.1056], ["La", "12b", 0.4399, 0, 0.25], ["Fe", "12b", 0.8672, 0, 0.25], ["In", "8a", 0.2933, 0.2933, 0.2933]]}}, "notes_on_the_results": {"notes": ["The La₃In in the mixture lies 6 meV per atom below a measured form, which is in space group Pm-3m (COD 1538828).", "A non-collinear magnetic order, of which none was calculated, is likely to be lower.", "In its magnetic order, a distortion strains the crystal by up to 1.0% and shifts atoms by up to 0.05 Å, which is averaged out in the structure that is given."]}, "run_times": {"relaxation_and_ground_state": ["The learned potential PET-OMat, first guess at the structure, which DFT may not use (20 atoms): 8 s on 4 vCPUs (Intel Xeon).", "r²SCAN single point, 3 runs (20 atoms): from 25 s (4×4×4 k-mesh, light settings) to 74 s (3×3×3 k-mesh, spin-polarised) on 4 vCPUs (Intel Xeon), summing to 2.6 min.", "r²SCAN single point, 15 runs (spin-polarised): from 23 s (20 atoms, 4×4×4 k-mesh, light settings) to 15 min (40 atoms, 32 k-points, light settings) on 16 vCPUs, summing to 40 min.", "r²SCAN relaxation, 3 runs (spin-polarised): from 82 s (20 atoms, 5×5×5 k-mesh, 6 steps) to 8.3 min (40 atoms, 54 k-points, 6 steps) on 16 vCPUs, summing to 11 min.", "r²SCAN single point with band energies (40 atoms, 108 k-points, bands at 96 k-points, spin-polarised): 11 min on 16 vCPUs (Intel Xeon).", "Together these used 17 vCPU-hours."]}}